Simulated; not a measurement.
{"formula": "CoSn3", "space_group": "P2_1/m", "property": "electric field gradients and quadrupole couplings", "method": {"name": "r²SCAN", "program": "dft", "known_error": "In our tests on 74 crystals, none a known magnet or with a U, 83 quadrupole couplings lay typically 10% from the measured ones, but small ones can be far off, and in four salts with nearly degenerate d orbitals Fe's Mössbauer splittings were mostly 1.6 to 3 times too large."}, "notes": ["The gradients are for atoms at rest. Vzz is the tensor's principal value of largest size. A coupling is the size of eQVzz/h, for the isotope's tabulated quadrupole moment Q (Stone, IAEA, INDC(NDS)-0833, 2021). A site's number counts its element's sites in the structure's order.", "Spin–orbit coupling is left out, which can move the gradients at and beside Sn. In our tests it moved some heavy elements' by next to nothing, and Bi's in Bi₂Se₃ by over half.", "The gradients are those of the magnetic state, whose order, uneven filling of the orbitals or slight distortion can give a site a gradient or an asymmetry that the structure's symmetry forbids. Where it makes a site's atoms differ, the largest is given. An NQR line leaves out the hyperfine field of that order, which would split it.", "The remaining notes are on the crystal's structure and ground state.", "r²SCAN puts the magnetic metals Cr, Fe and Co too low in energy beside many of their compounds, so one that has been made can seem unstable, most of all where that element is among its competing phases. r²SCAN puts grey tin, the reference for Sn, about 0.1 eV per atom too far below white tin, the metal (against the real difference in Mehl et al., arXiv:2010.07168). So a metal's formation energy can be about 0.1 eV too high for each Sn atom, as our fit to measured intermetallics also finds, with a wide scatter. That changes its energy above the hull only where elemental Sn is a competing phase.", "r²SCAN can give a metal moments that are too large, or that the real one lacks, and can choose the wrong order."], "caution": "Some of these results are doubtful; see the notes after them.", "values": {"sites": {"Co": {"Vzz_1e21_V_per_m2": -3.1, "asymmetry": 0.57, "Vzz_axis": "at 43° to its shortest bond (to Sn)", "isotope": "59Co", "quadrupole_coupling_size_MHz": 31.5, "highest_NQR_line_MHz": 6.52}, "Sn1": {"Vzz_1e21_V_per_m2": -6.35, "asymmetry": 0.29}, "Sn2": {"Vzz_1e21_V_per_m2": -17.2, "asymmetry": 0.33}, "Sn3": {"Vzz_1e21_V_per_m2": 10.0, "asymmetry": 0.42}}}, "structure": {"cell": {"a": 5.253, "b": 4.52, "c": 7.422, "beta": 91.69}, "sites": [["Co", "2e", 0.151, 0.25, 0.0954], ["Sn", "2e", 0.3409, 0.25, 0.4365], ["Sn", "2e", 0.6573, 0.25, 0.0824], ["Sn", "2e", 0.9912, 0.25, 0.7415]], "relaxed_in": "r²SCAN", "starting_structure": "a calculated one from the Alexandria database"}, "ground_state": {"method": "r²SCAN", "program": "dft", "energy_above_hull_meV_per_atom": 139, "magnetic_order": "ferromagnetic"}, "notes_on_the_results": {"notes": ["By Löwdin's projections, Co's d orbitals hold 8.03 electrons, and dxy + dx²−y² − (dxz + dyz)/2 − dz² is −0.10, with z along the axis of Vzz. These counts move charge from anions to cations, so they compare only between sites with like neighbours, and to about 0.03 electron. A positive imbalance makes Vzz more positive, but uneven p orbitals, which aren't counted, often outweigh it.", "At Sn1, Sn2 and Sn3, a coarser mesh of k-points may change the gradient by up to a quarter, or by 0.04 × 10²¹ V/m² where it is small.", "The remaining notes are on the crystal's structure and ground state.", "Another structure of this formula, one from the Materials Project in space group I4_1/acd, lies 48 meV per atom below the crystal."]}, "run_times": {"this_property": ["r²SCAN single point with electric field gradients, 2 runs (8 atoms, spin-polarised): 73 s (1,008 k-points) and 2.4 min (2,288 k-points) on 16 vCPUs (AMD EPYC).", "r²SCAN single point (8 atoms, 576 k-points, spin-polarised): 92 s on 16 vCPUs (Intel Xeon).", "Together these used 83 vCPU-minutes."]}}